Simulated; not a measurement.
{"material": "amorphous SiO₂/largely crystalline HfO₂ with an oxide layer of 75% Dy and 25% Ti", "family": "dipole layers between amorphous silica and largely crystalline hafnia", "design": {"dopant": "Dy", "codopant": "Ti", "share": 25}, "added_cations_1e14_per_cm2": {"Dy": 5.44, "Ti": 1.81}, "method": "Learned potentials made this structure. NEP89 quenched the two films, and PET-MAD relaxed them, and then, with every mass set to 25 u, melted the middle of the stack at 5000 K, held it at 3200 K for 4.5 ps, cooled it to 1400 K in 9 ps and then to 100 K, and relaxed it. r²SCAN in our DFT code at 500 eV (PAW, Γ point, dipole correction) then relaxed it for up to 12 steps, towards 0.12 eV/Å. Atoms tagged 0 stayed where the potentials put them, and those tagged 2 moved as one body. The undoped stacks' and crystalline oxides' values were calculated beforehand in our DFT code, with the same PAW files. A threshold shift is the vacuum step of a blank, which is the same stack with a layer of HfO₂, less this stack's. The learned potential is poor for open 4f shells, so it melted Y in place of Dy, and only the DFT relaxation tells the two apart. There Dy is trivalent, with its 4f electrons held in the core, so their levels are left out of the gap.", "check_against_measurements": "This method missed its check: for six elements, differences between mean shifts were 0.32 V off, where 0.25 was allowed and predicting no change gives 0.44. That supports a large change's direction, and not its size. The other quantities are unchecked. Measured with Dy alone, in other stacks: about −0.25 V from a 1 nm cap, of which an unknown share reached the interface (Van Elshocht et al., Journal of Vacuum Science and Technology B 27, 209, 2009). Measured with Ti alone, in other stacks: about +0.25 V for 1 nm of its oxide (Maeng et al., Applied Physics Letters 96, 082905, 2010).", "limits": "There is no silicon channel, gate metal or fixed charge, and the layer was put at the interface by hand. The potentials have no explicit long-range electrostatics. PET-MAD's energies favour large dipoles more than r²SCAN's do, so it probably exaggerates differences between layers. The slab's free faces can set its gap. The melt's height is fixed by an assumed volume for each oxide, which the added thickness mostly repeats.", "note": "This is one small glass. Its step scatters from glass to glass by 0.6 to 1.2 V, depending on the layer, so only the mean of many is a prediction. A state's shares are as our DFT code divides it among the atoms, and another division would give other shares.", "caution": "Some of these results are doubtful; see the notes after them.", "zero_of_the_shifts": "The blank only adds HfO₂ to HfO₂, which should shift nothing, yet its vacuum step lies 0.26 ± 0.05 V from that of the stack with no layer, for an unknown cause. So the zero of these shifts is unsure by about that much, and those from the blank were mostly more negative than the measured ones. This layer's mean shift is negative from the blank and positive from the stack with no layer, so the calculation doesn't show which way it moves a threshold.", "threshold_shift_of_all_cells_V": {"mean": -0.188, "standard_error": 0.069, "cells": 127, "mean_from_the_stack_with_no_layer": 0.077}, "r2SCAN": {"vacuum_step_hafnia_less_silica_eV": -1.59, "slab_gap_eV": 3.369, "highest_filled_state_shares": {"Si": 0.01, "O": 0.95, "Hf": 0.02, "Dy": 0.02, "Ti": 0.0}, "lowest_empty_state_shares": {"Si": 0.0, "O": 0.2, "Hf": 0.03, "Dy": 0.01, "Ti": 0.75}, "threshold_shift_V": -0.812, "largest_force_left_eV_per_angstrom": 0.557, "dopants": {"Dy": {"effective_coordination_number": 5.33, "oxygen_bond_angstrom": 2.276, "share_of_its_oxygens_on_Si": 0.33, "share_of_its_oxygens_on_Hf": 0.62}, "Ti": {"effective_coordination_number": 5.0, "oxygen_bond_angstrom": 1.937, "share_of_its_oxygens_on_Si": 0.11, "share_of_its_oxygens_on_Hf": 0.67}}, "Si_O_Si_bridges": 44, "oxygens_on_one_Si": 8, "O_O_bonds": 0}, "structure_from_the_learned_potentials": {"cell_angstrom": [10.5, 10.5, 29.0], "elements": "Si O O O O O Si Si Si O O Si O O O O Si O Si O O Si Si O O O Si O O Si O O Si Si O Si O Si O O Si Si Si O O O O O Si O O O O O O O O O Si O O O Si O Si O Si O O O Si O Hf Hf Hf O O O O O O O O O O O O Hf Hf Hf O O Hf Hf Hf O Hf Hf O Hf Hf O O O O O Hf O O O Hf Hf O Hf O O O Hf O Hf O O O O O O O O Hf O O O O O O Hf Hf Hf O Hf O O O O O Dy O O Dy Dy Ti O O O O O O O Dy Dy O Dy Ti O O", "tags": "111000101110100101011000000101000111100011001001010100101011011010010101222211222112211111121122212121211122111121112212211112222212212122211122111111111111111111111", "positions_angstrom": [[1.22, 6.12, 12.692], [8.98, 5.558, 9.825], [3.749, 7.973, 9.806], [1.648, 9.165, 5.557], [3.771, 7.743, 5.179], [7.476, 1.032, 5.82], [7.418, 4.724, 13.551], [8.667, 5.42, 8.233], [8.926, 6.246, 11.303], [4.405, 10.206, 18.337], [6.946, 1.467, 9.887], [5.131, 8.196, 5.966], [8.243, 5.097, 12.209], [7.151, 5.95, 8.113], [3.136, 3.356, 7.122], [8.105, 7.676, 11.412], [9.757, 3.975, 6.211], [5.784, 4.598, 13.031], [4.71, 3.02, 7.094], [3.976, 8.644, 14.444], [2.16, 4.105, 9.411], [0.182, 9.459, 6.173], [2.316, 7.725, 5.875], [6.136, 0.165, 7.842], [9.752, 8.157, 5.836], [8.655, 4.036, 7.399], [6.038, 0.501, 6.282], [0.013, 0.984, 12.919], [9.465, 2.635, 5.406], [2.318, 3.723, 11.01], [4.958, 1.707, 6.156], [1.26, 6.576, 5.456], [10.224, 6.617, 6.021], [2.73, 8.851, 13.352], [7.364, 6.012, 14.504], [5.619, 1.151, 9.07], [8.859, 2.232, 11.419], [5.891, 5.716, 7.124], [1.317, 1.88, 8.424], [0.708, 3.971, 6.928], [4.335, 9.214, 10.732], [4.979, 3.126, 12.715], [0.189, 0.71, 8.583], [9.818, 6.382, 7.592], [10.429, 6.574, 11.82], [0.458, 9.828, 7.749], [9.933, 0.17, 5.457], [4.622, 0.138, 9.941], [9.016, 1.282, 6.173], [1.098, 2.697, 11.312], [6.062, 6.858, 5.95], [10.474, 0.562, 10.179], [9.345, 1.273, 7.794], [4.539, 5.926, 8.016], [3.822, 3.235, 11.517], [2.402, 7.455, 7.485], [7.679, 10.4, 11.836], [9.585, 5.311, 5.283], [10.383, 1.611, 11.467], [6.226, 2.161, 12.248], [4.741, 8.423, 7.537], [3.299, 9.51, 11.962], [7.435, 1.464, 11.413], [5.104, 2.772, 8.639], [7.22, 8.879, 12.096], [5.697, 9.625, 5.46], [1.774, 3.389, 7.993], [2.097, 5.085, 11.827], [5.662, 4.224, 6.524], [4.347, 2.669, 14.099], [3.788, 7.325, 8.292], [5.694, 8.633, 11.476], [4.363, 4.479, 23.381], [7.863, 9.732, 23.399], [6.113, 1.815, 22.284], [7.863, 0.7, 22.007], [2.664, 7.269, 20.086], [5.994, 10.456, 16.384], [6.115, 8.437, 23.768], [4.364, 3.226, 21.796], [7.867, 8.481, 21.814], [9.48, 1.931, 16.396], [2.644, 4.678, 19.953], [6.111, 5.626, 23.814], [6.11, 0.381, 23.82], [9.563, 9.91, 19.93], [5.867, 7.679, 16.11], [2.538, 0.762, 18.453], [4.381, 8.682, 19.741], [4.457, 9.21, 16.435], [7.686, 2.34, 18.098], [4.363, 0.699, 21.999], [9.661, 6.052, 18.431], [0.935, 3.537, 19.712], [4.363, 9.733, 23.396], [0.863, 0.7, 22.0], [0.863, 4.481, 23.387], [7.773, 3.588, 19.732], [4.366, 8.479, 21.813], [6.167, 0.817, 18.44], [7.862, 4.479, 23.385], [6.22, 9.894, 19.891], [2.613, 0.383, 23.817], [6.192, 4.204, 16.419], [4.311, 2.194, 18.017], [4.012, 4.994, 17.934], [2.615, 7.069, 22.293], [9.61, 3.187, 23.76], [9.547, 2.114, 20.056], [2.679, 2.091, 20.144], [4.325, 3.535, 19.658], [0.741, 8.808, 19.745], [9.616, 8.44, 23.77], [7.902, 8.725, 19.646], [6.013, 4.616, 19.738], [1.958, 3.486, 15.787], [7.864, 5.955, 22.001], [9.612, 1.818, 22.288], [6.073, 7.387, 19.976], [9.615, 7.07, 22.295], [2.615, 5.628, 23.814], [2.524, 9.841, 19.9], [0.729, 10.168, 18.081], [9.565, 7.325, 20.152], [9.662, 4.628, 19.898], [2.614, 3.188, 23.752], [0.859, 3.227, 21.802], [9.614, 0.382, 23.821], [2.613, 1.816, 22.283], [7.863, 3.227, 21.799], [3.984, 7.726, 17.948], [9.613, 5.628, 23.814], [0.865, 5.952, 22.0], [1.028, 5.014, 18.175], [0.864, 8.478, 21.812], [9.626, 1.02, 18.329], [0.863, 9.734, 23.395], [6.114, 7.07, 22.293], [6.112, 3.185, 23.753], [8.192, 3.634, 16.363], [6.084, 2.088, 20.117], [8.147, 7.574, 17.909], [4.365, 5.952, 21.996], [2.613, 8.44, 23.767], [7.948, 10.241, 18.043], [4.194, 3.368, 16.113], [0.973, 2.15, 18.254], [0.739, 7.518, 18.19], [0.405, 0.93, 14.916], [6.058, 6.062, 17.879], [2.587, 6.123, 18.478], [2.689, 10.317, 16.493], [7.961, 4.929, 18.137], [7.073, 8.66, 13.699], [9.833, 9.608, 15.703], [2.143, 6.444, 16.355], [7.999, 3.463, 14.364], [9.723, 5.059, 16.415], [7.771, 9.029, 16.046], [1.16, 8.627, 16.283], [0.763, 5.509, 14.108], [5.61, 7.07, 14.026], [1.061, 5.013, 15.87], [2.279, 7.333, 12.957], [1.577, 9.568, 14.179]]}, "structure_after_r2SCAN": {"cell_angstrom": [10.5, 10.5, 29.0], "elements": "Si O O O O O Si Si Si O O Si O O O O Si O Si O O Si Si O O O Si O O Si O O Si Si O Si O Si O O Si Si Si O O O O O Si O O O O O O O O O Si O O O Si O Si O Si O O O Si O Hf Hf Hf O O O O O O O O O O O O Hf Hf Hf O O Hf Hf Hf O Hf Hf O Hf Hf O O O O O Hf O O O Hf Hf O Hf O O O Hf O Hf O O O O O O O O Hf O O O O O O Hf Hf Hf O Hf O O O O O Dy O O Dy Dy Ti O O O O O O O Dy Dy O Dy Ti O O", "tags": "111000101110100101011000000101000111100011001001010100101011011010010101222211222112211111121122212121211122111121112212211112222212212122211122111111111111111111111", "positions_angstrom": [[1.111, 6.103, 12.641], [9.007, 5.5, 9.8], [3.682, 7.984, 9.77], [1.648, 9.165, 5.557], [3.771, 7.743, 5.179], [7.476, 1.032, 5.82], [7.366, 4.641, 13.411], [8.667, 5.42, 8.233], [8.892, 6.262, 11.22], [4.1, 9.648, 17.998], [7.004, 1.417, 9.814], [5.131, 8.196, 5.966], [8.212, 5.122, 12.13], [7.151, 5.95, 8.113], [3.136, 3.356, 7.122], [8.046, 7.666, 11.226], [9.757, 3.975, 6.211], [5.733, 4.545, 12.834], [4.71, 3.02, 7.094], [3.826, 8.363, 14.108], [2.036, 4.14, 9.43], [0.182, 9.459, 6.173], [2.316, 7.725, 5.875], [6.136, 0.165, 7.842], [9.752, 8.157, 5.836], [8.655, 4.036, 7.399], [6.038, 0.501, 6.282], [0.005, 0.786, 12.878], [9.465, 2.635, 5.406], [2.199, 3.622, 10.993], [4.958, 1.707, 6.156], [1.26, 6.576, 5.456], [10.224, 6.617, 6.021], [2.621, 8.635, 13.008], [7.245, 5.881, 14.42], [5.633, 1.169, 9.046], [8.883, 2.137, 11.412], [5.891, 5.716, 7.124], [1.317, 1.88, 8.424], [0.708, 3.971, 6.928], [4.281, 9.26, 10.612], [4.926, 3.08, 12.505], [0.189, 0.71, 8.583], [9.818, 6.382, 7.592], [10.373, 6.628, 11.752], [0.458, 9.828, 7.749], [9.933, 0.17, 5.457], [4.579, 0.197, 9.88], [9.016, 1.282, 6.173], [1.16, 2.417, 11.208], [6.062, 6.858, 5.95], [10.428, 0.433, 10.144], [9.345, 1.273, 7.794], [4.539, 5.926, 8.016], [3.785, 3.322, 11.332], [2.402, 7.455, 7.485], [7.616, 10.345, 11.819], [9.585, 5.311, 5.283], [10.382, 1.445, 11.451], [6.163, 2.107, 12.076], [4.741, 8.423, 7.537], [3.2, 9.547, 11.796], [7.442, 1.408, 11.353], [5.104, 2.772, 8.639], [7.13, 8.815, 11.951], [5.697, 9.625, 5.46], [1.774, 3.389, 7.993], [1.696, 4.716, 12.075], [5.662, 4.224, 6.524], [4.208, 2.574, 13.818], [3.788, 7.325, 8.292], [5.63, 8.635, 11.296], [4.066, 3.782, 22.97], [7.566, 9.035, 22.988], [5.816, 1.118, 21.873], [7.566, 0.003, 21.596], [2.307, 6.61, 19.688], [5.734, 9.884, 16.057], [5.818, 7.74, 23.357], [4.067, 2.529, 21.385], [7.57, 7.784, 21.402], [9.168, 1.34, 16.044], [2.348, 3.999, 19.557], [5.814, 4.93, 23.402], [5.813, -0.316, 23.409], [9.29, 9.216, 19.56], [5.507, 7.154, 15.77], [2.236, 0.098, 18.094], [4.112, 8.078, 19.366], [4.179, 8.68, 16.125], [7.355, 1.717, 17.712], [4.066, 0.002, 21.588], [9.408, 5.413, 18.042], [0.67, 2.847, 19.29], [4.065, 9.036, 22.985], [0.566, 0.003, 21.588], [0.566, 3.784, 22.975], [7.506, 2.936, 19.339], [4.068, 7.782, 21.401], [5.902, 0.198, 18.032], [7.564, 3.782, 22.973], [5.939, 9.236, 19.476], [2.316, -0.314, 23.406], [5.939, 3.658, 16.05], [4.025, 1.635, 17.587], [3.876, 4.38, 17.72], [2.318, 6.372, 21.882], [9.312, 2.49, 23.348], [9.284, 1.426, 19.639], [2.37, 1.424, 19.738], [4.093, 2.891, 19.286], [0.488, 8.103, 19.304], [9.319, 7.743, 23.358], [7.622, 8.077, 19.266], [5.798, 3.963, 19.384], [1.489, 2.861, 15.22], [7.566, 5.258, 21.59], [9.315, 1.121, 21.877], [5.799, 6.728, 19.594], [9.317, 6.373, 21.883], [2.318, 4.931, 23.403], [2.244, 9.168, 19.542], [0.458, 9.532, 17.763], [9.314, 6.643, 19.734], [9.421, 3.95, 19.483], [2.317, 2.491, 23.34], [0.561, 2.53, 21.391], [9.317, -0.314, 23.41], [2.316, 1.119, 21.871], [7.565, 2.53, 21.388], [3.721, 7.13, 17.623], [9.316, 4.931, 23.403], [0.568, 5.255, 21.589], [0.777, 4.333, 17.725], [0.566, 7.781, 21.401], [9.353, 0.313, 17.947], [0.566, 9.037, 22.984], [5.817, 6.373, 21.881], [5.815, 2.488, 23.342], [7.934, 3.049, 16.019], [5.77, 1.429, 19.73], [7.856, 6.923, 17.534], [4.067, 5.255, 21.584], [2.316, 7.743, 23.355], [7.683, 9.599, 17.681], [3.867, 3.04, 15.85], [0.717, 1.517, 17.763], [0.463, 6.85, 17.658], [0.388, 0.524, 14.859], [5.844, 5.492, 17.529], [2.373, 5.452, 18.117], [2.341, 9.707, 16.115], [7.726, 4.289, 17.747], [6.898, 8.405, 13.498], [9.621, 9.003, 15.446], [2.271, 5.505, 16.129], [7.876, 3.267, 14.035], [9.484, 4.497, 16.01], [7.546, 8.403, 15.691], [0.856, 7.864, 15.64], [0.661, 6.003, 14.215], [5.405, 6.784, 13.655], [0.829, 4.454, 15.606], [2.392, 7.106, 12.457], [1.321, 9.1, 13.784]]}, "notes_on_the_results": {"known_limit": "Where our DFT code holds a lanthanide's 4f shell in the core, it uses pslibrary's PAW files with an added f projector. That projector was set by agreement with VASP, so a repeat in VASP isn't wholly independent. "}, "run_times": ["melt and quench of 2 cells with the learned potential PET-MAD, 64 runs (165 atoms): 1,990 to 5,839 s each on 4 vCPUs (AMD EPYC, Intel Xeon).", "r²SCAN relaxation in our DFT code, 128 runs (165 atoms): 114 to 1,464 s each on 16 vCPUs (AMD EPYC, Intel Xeon).", "HSE06 single point in our DFT code, 4 runs (165 atoms): 517 to 882 s each on 16 vCPUs (AMD EPYC)."]}